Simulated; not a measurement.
{"formula": "La2LuSe3", "space_group": "P-3m1", "property": "electric field gradients and quadrupole couplings", "method": {"name": "r²SCAN+rVV10", "program": "dft", "known_error": "In our tests on 74 crystals, 83 quadrupole couplings of various elements lay typically 10% from the measured ones, and within 25% four times in five, though small ones can be far off."}, "notes": ["The gradients are for atoms at rest. Vzz is the tensor's principal value of largest size. A coupling is the size of eQVzz/h, for the isotope's tabulated quadrupole moment Q (Stone, IAEA, INDC(NDS)-0833, 2021). A site's number counts its element's sites in the structure's order.", "Spin–orbit coupling is left out, which can move the gradients at and beside Lu. In our tests it moved some heavy elements' by next to nothing, and Bi's in Bi₂Se₃ by over half."], "caution": "Some of these results are doubtful; see the notes after them.", "values": {"sites": {"La": {"Vzz_1e21_V_per_m2": -1.95, "asymmetry": 0.0, "Vzz_axis": "along c", "isotope": "139La", "quadrupole_coupling_size_MHz": 9.71, "highest_NQR_line_MHz": 2.08}, "Lu": {"Vzz_1e21_V_per_m2": 1.23, "asymmetry": 0.0, "isotope": "175Lu", "quadrupole_coupling_size_MHz": 104, "highest_NQR_line_MHz": 22.3}, "Se1": {"Vzz_1e21_V_per_m2": 1.96, "asymmetry": 0.0}, "Se2": {"Vzz_1e21_V_per_m2": -1.82, "asymmetry": 0.0}}}, "structure": {"cell": {"a": 4.141, "c": 10.459}, "sites": [["La", "2d", "1/3", "2/3", 0.327], ["Lu", "1a", 0, 0, 0], ["Se", "1b", 0, 0, 0.5], ["Se", "2d", "1/3", "2/3", 0.8564]], "relaxed_in": "r²SCAN+rVV10", "starting_structure": "a calculated one from the Open Quantum Materials Database"}, "ground_state": {"method": "r²SCAN+rVV10", "program": "dft", "energy_above_hull_meV_per_atom": 9, "magnetic_order": "none"}, "notes_on_the_results": {"notes": ["At Lu, Se1 and Se2, a coarser mesh of k-points may change the gradient by up to a quarter, or by 0.04 × 10²¹ V/m² where it is small."]}, "run_times": {"this_property": ["r²SCAN+rVV10 single point with electric field gradients (6 atoms, 3,087 k-points): 34 s on 16 vCPUs (Intel Xeon).", "r²SCAN+rVV10 single point with electric field gradients (6 atoms, 1,125 k-points): 29 s on 4 vCPUs (Intel Xeon).", "Together these used 11 vCPU-minutes."]}}